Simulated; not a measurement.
{"formula": "La3Ni8Au", "space_group": "R3m", "property": "relaxed structure and formation energy", "method": {"name": "r²SCAN", "program": "dft", "known_error": "On alloys and other crystals with few anions or none in our tests, it missed measured formation enthalpies by 0.05 eV per atom and volumes by 1.5% on average. Its competing phases and elements may have used any of our builds. Put on one zero, their energies agreed within 0.13 meV per atom in nine of ten, but about one magnetic run in fifty ended in another state."}, "notes": ["A learned potential took the relaxation's first steps, and DFT finished it. No distortion of lower symmetry was looked for, except any that an order of spins or orbitals brings, so the crystal may be unstable against one.", "The values with spin–orbit coupling rest on a further run, with no atom moved and the spins started along c. All the others leave it out.", "The hull is built from a list of measured and predicted phases of these elements, in the same method. Most of those were relaxed by a learned potential and then loosely by DFT, which in a few left the potential's cell as it was.", "In our tests the cohesive energies of 22 transition metals missed by 0.4 eV per atom on average, and a compound carries its elements' errors in proportion.", "The states at the Fermi level are averaged over about 0.1 eV.", "A label such as La1 counts that element's sites, in the structure's order.", "The formation energy is relative to double hcp La, ferromagnetic fcc Ni and fcc Au.", "Our list of phases has no other structure of this formula, so none was compared."], "caution": "Some of these results are doubtful; see the notes after them.", "values": {"formation_energy_eV_per_atom": -0.278, "energy_above_hull_meV_per_atom": 80, "cohesive_energy_eV_per_atom": 4.65, "band_gap_eV": 0.0, "states_at_fermi_level_per_eV_per_atom": 0.54, "unenhanced_sommerfeld_coefficient_mJ_per_K2_per_mol_of_atoms": 1.26, "density_g_per_cm3": 9.7, "volume_Å3_per_atom": 15.46, "magnetic_order": "ferromagnetic", "kind_of_order_is_decided_in_this_method": false, "net_moment_μB_per_formula_unit": 0.23, "formation_energy_with_spin_orbit_eV_per_atom": -0.281, "band_gap_with_spin_orbit_eV": 0.0, "states_at_fermi_level_with_spin_orbit_per_eV_per_atom": 0.54, "dimensions_of_bonding": 3, "is_polar": true, "nearest_neighbours_Å": {"Ni–Ni": 2.5, "La–Ni": 2.85, "Ni–Au": 2.87}, "neighbours": {"La1": "12 Ni (3 at 2.85, 3 at 2.95 and 6 at 3.03 Å), 3 Au at 3.03 Å and 1 La at 3.23 Å", "La2": "12 Ni (6 at 2.97, 3 at 2.98 and 3 at 3.07 Å) and 4 La (3 at 3.21 and 1 at 3.23 Å)", "La3": "12 Ni (6 at 2.88, 3 at 3.01 and 3 at 3.23 Å), 1 Au at 3.02 Å and 3 La at 3.21 Å", "Ni1": "6 Ni (3 at 2.51 and 3 at 2.54 Å), 3 La at 2.95 Å and 3 Au at 2.95 Å [icosahedron]", "Ni2": "6 Ni (3 at 2.57 and 3 at 2.58 Å) and 6 La (3 at 2.98 and 3 at 3.01 Å) [icosahedron]", "Ni3": "6 Ni at 2.50 to 2.58 Å, 1 Au at 2.87 Å and 5 La (2 at 2.97, 2 at 3.03 and 1 at 3.23 Å) [icosahedron]", "Ni4": "6 Ni (3 at 2.51, 2 at 2.55 and 1 at 2.57 Å), 4 La (1 at 2.85, 2 at 2.88 and 1 at 3.07 Å) and 2 Au at 3.01 Å [icosahedron]", "Au": "12 Ni (3 at 2.87, 3 at 2.95 and 6 at 3.01 Å) and 4 La (1 at 3.02 and 3 at 3.03 Å)"}, "lowest_mixture_of_other_formulas": [{"formula": "La5Ni19", "space_group": "R-3m", "share_of_atoms": 0.667, "formation_energy_eV_per_atom": -0.252, "structure_is_by_analogy": true}, {"formula": "LaAu", "space_group": "Cmcm", "share_of_atoms": 0.167, "formation_energy_eV_per_atom": -0.9, "structure_is_from": "the Materials Project"}, {"formula": "LaNi5", "space_group": "P6/mmm", "share_of_atoms": 0.167, "formation_energy_eV_per_atom": -0.235, "structure_is_from": "the Materials Project"}], "energy_above_that_mixture_meV_per_atom": 80}, "structure": {"cell": {"a": 5.058, "c": 25.118}, "sites": [["La", "3a", 0, 0, 0], ["La", "3a", 0, 0, 0.1285], ["La", "3a", 0, 0, 0.5145], ["Ni", "3a", 0, 0, 0.3179], ["Ni", "3a", 0, 0, 0.8187], ["Ni", "9b", 0.1686, 0.8314, 0.4001], ["Ni", "9b", 0.1679, 0.8321, 0.9028], ["Au", "3a", 0, 0, 0.6348]], "relaxed_in": "r²SCAN", "before_relaxation": {"source": "a guess, made by putting other elements into a known structure and scaling its cell", "space_group": "R3m", "cell": {"a": 5.091, "c": 25.066}, "sites": [["La", "3a", 0, 0, 0], ["La", "3a", 0, 0, 0.1303], ["La", "3a", 0, 0, 0.5186], ["Ni", "3a", 0, 0, 0.3195], ["Ni", "3a", 0, 0, 0.8198], ["Ni", "9b", 0.1668, 0.8332, 0.4035], ["Ni", "9b", 0.1682, 0.8318, 0.9026], ["Au", "3a", 0, 0, 0.6379]]}}, "notes_on_the_results": {"notes": ["Its moments are too faint for the states to be ranked, so the kind of order isn't decided.", "DFT often gives a metal weak moments that the real one lacks, so this one's may not be real."]}, "run_times": {"relaxation_and_ground_state": ["The learned potential PET-OMat, first guess at the structure, which DFT may not use (12 atoms): 12 s on 4 vCPUs (AMD EPYC).", "r²SCAN single point, 8 runs (12 atoms): from 13 s (196 k-points, light settings) to 50 s (196 k-points, spin-polarised, light settings) on 4 vCPUs, summing to 4.3 min.", "r²SCAN single point, 3 runs (12 atoms, spin-polarised): from 57 s to 61 s (both of those: 196 k-points, light settings) on 16 vCPUs (Intel Xeon), summing to 3.0 min.", "r²SCAN relaxation (12 atoms, 242 k-points, spin-polarised, 5 steps): 42 s on 16 vCPUs (Intel Xeon).", "r²SCAN single point with band energies (12 atoms, 500 k-points, bands at 150 k-points, spin-polarised): 1.7 min on 16 vCPUs (Intel Xeon).", "r²SCAN single point with density of states, 2 runs (12 atoms, 108 k-points, 864-point k-mesh for the density of states, spin-polarised): 34 to 71 s each on 16 vCPUs (Intel Xeon).", "r²SCAN+SOC single point with density of states (12 atoms, 108 k-points, 864-point k-mesh for the density of states): 3.1 min on 16 vCPUs (Intel Xeon).", "Together these used 3.0 vCPU-hours."]}}